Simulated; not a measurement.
{"formula": "RbNaNpF6", "space_group": "P-31c", "property": "band gap", "method": {"name": "HSE06, without phonons or spin–orbit coupling", "program": "dft", "known_error": "We have no test on such magnets, and in our tests on four magnetic dioxides of actinides HSE06 missed the measured gap by 0.3 eV on average."}, "notes": ["Whether the gap is direct is judged in the zone of the magnetic cell, which is twice as large as the crystal's primitive cell and folds its bands.", "Spin–orbit coupling, which is left out, splits a partly filled f shell, and may change this gap markedly.", "The remaining notes are on the crystal's structure and ground state.", "A partly filled 5f shell has several states in r²SCAN, and a calculation can end in one that is up to 0.1 eV per atom above the lowest, with another gap and another ranking of the magnetic orders.", "The ground state's moments on neptunium are the spins alone, without the orbital moments that spin–orbit coupling brings. The real moments on neptunium, and their order, may be quite different, or they may vanish.", "r²SCAN puts the filled 5f levels of neptunium too high and the empty ones too low, so the real gap may be much wider than r²SCAN's, as it was by 1.5 to 2 eV in our tests of three dioxides.", "r²SCAN can choose the wrong magnetic order, or give one to a crystal that really has none."], "values": {"band_gap_eV": 4.22, "gap_type": "direct", "least_direct_gap_eV": 4.22, "band_gap_with_spin_orbit_eV": null}, "structure": {"cell": {"a": 6.031, "c": 11.649}, "sites": [["Rb", "2b", 0, 0, 0], ["Na", "2c", "1/3", "2/3", 0.25], ["Np", "2d", "2/3", "1/3", 0.25], ["F", "12i", 0.0169, 0.3798, 0.6491]], "relaxed_in": "r²SCAN", "starting_structure": "a calculated one from the Alexandria database"}, "ground_state": {"method": "r²SCAN", "program": "dft", "energy_above_hull_meV_per_atom": 56, "band_gap_eV": 2.05, "band_gap_with_spin_orbit_eV": 1.95, "magnetic_order": "antiferromagnetic"}, "notes_on_the_results": {"notes": ["HSE06 with spin–orbit coupling isn't set up here for magnets. The change that the coupling makes in r²SCAN would leave a gap of 4.13 eV, but what it does to this partly filled shell there needn't hold in HSE06."]}, "run_times": {"this_property": ["HSE06 single point with band energies, 2 runs (36 atoms, 12 k-points, bands at 6 k-points, spin-polarised): 12 to 21 min each on 32 vCPUs (Intel Xeon).", "PBEsol+U single point, 3 runs (36 atoms, 9 k-points, spin-polarised): 24 to 98 s each on 16 vCPUs, summing to 3.0 min.", "PBEsol+U search for the lowest filling of the orbitals (36 atoms, 9 k-points, spin-polarised, light settings): 2.5 min on 16 vCPUs (AMD EPYC).", "Together these used 19 vCPU-hours."]}}